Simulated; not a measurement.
{"series": "CpH* → (Cp)* + H* (CpH is cyclopentadiene, C5H6) (Cp is cyclopentadienyl, C5H5) on δ-Ni₂Si(100)", "what_changes": "the layer that covers the face", "about": "These values are gathered from the members' own records, and the series may have further members that aren't given here. A pair of members is compared in the methods that have both. The methods disagree on it if two put it in opposite orders, each by more than any stated margin, and it's otherwise too close to tell if one is within that margin. Signs are counted likewise. A percentage is null where the mean size is within the margin. Agreement between methods doesn't show that they're right.", "quantities": [{"quantity": "the top above the free molecule, in eV", "methods_and_checks": ["Plane-wave PAW DFT. rev-vdW-DF2 made the structures and vibrations, from starts that learned potentials proposed, and r²SCAN+rVV10, optB88-vdW and RPBE are single points on those structures. optB88-vdW is close kin to rev-vdW-DF2, so their agreement shows little. RPBE has no dispersion, so it binds large fragments too weakly, to the slab and to each other. A star marks what is adsorbed. Energies are electronic, with no zero-point energy unless they say so. PET-MAD ran with D3 dispersion. A covered cell keeps its whole layer, and no barrier to getting through that is counted. Against 15 barriers of small molecules on Ru, Rh, Ir and NiAl, derived from measurements (three are those of functionals that match molecular beams, one of them RPBE), the mean absolute error was 0.41 eV (46% of the mean size) in rev-vdW-DF2, 0.50 (55%) in r²SCAN+rVV10, 0.35 (39%) in optB88-vdW and 0.16 (18%) in RPBE. On average rev-vdW-DF2 put the 7 from the gas 0.56 eV (77%) too low, the 5 splittings on the surface 0.29 eV (31%) too low and the 3 recombinations 0.28 eV (22%) too high. In rev-vdW-DF2, 29 differences between them of over 0.2 eV (0.87 on average) were 58% off, and 86% had the right sign. So rev-vdW-DF2 missed our pass mark (0.2 eV and 25%, with differences under 50% off and 85% right in sign). RPBE met it. Trends between faces are barely tested. No measured case had a halogen, a precursor or a large ligand, or was on Mo or a silicide. That check is of clean faces. Among spectators only two values were checked, water's binding among O on Ru and CO's barrier to burning among O on Rh (with 0.44 of a layer, against the measured 0.5), and the mean absolute error was 0.18 eV (20% of the mean size) in rev-vdW-DF2, 0.33 (37%) in r²SCAN+rVV10, 0.18 (21%) in optB88-vdW and 0.27 (30%) in RPBE. These are too few for a pass."], "members": [{"member": "none", "rev-vdW-DF2": -1.1, "r²SCAN+rVV10": -1.34, "optB88-vdW": -0.91, "RPBE": 0.18}, {"member": "Si*, 16 in the cell, or 15.3 a nm²", "note": "Its own record lists doubts.", "rev-vdW-DF2": -0.08, "r²SCAN+rVV10": -0.19, "optB88-vdW": -0.08, "RPBE": 0.79}], "agreement": {"margin": 0.05, "all methods but RPBE": {"on_each_member's_sign": {"agree": 2, "disagree": 0}, "on_each_pair's_order": {"agree": 1, "disagree": 0}}, "all methods": {"on_each_member's_sign": {"agree": 0, "disagree": 2}, "on_each_pair's_order": {"agree": 1, "disagree": 0}}, "r²SCAN+rVV10 against rev-vdW-DF2": {"on_each_member's_sign": {"agree": 2, "disagree": 0}, "on_each_pair's_order": {"agree": 1, "disagree": 0}, "mean_difference": -0.175, "mean_absolute_difference_as_percent_of_the_mean_size": 29.7, "mean_absolute_difference_in_changes_between_members_as_percent_of_their_mean_size": 12.7}, "optB88-vdW against rev-vdW-DF2": {"on_each_member's_sign": {"agree": 2, "disagree": 0}, "on_each_pair's_order": {"agree": 1, "disagree": 0}, "mean_difference": 0.095, "mean_absolute_difference_as_percent_of_the_mean_size": 16.1, "mean_absolute_difference_in_changes_between_members_as_percent_of_their_mean_size": 18.6}, "RPBE against rev-vdW-DF2": {"on_each_member's_sign": {"agree": 0, "disagree": 2}, "on_each_pair's_order": {"agree": 1, "disagree": 0}, "mean_difference": 1.07, "mean_absolute_difference_as_percent_of_the_mean_size": 182.2, "mean_absolute_difference_in_changes_between_members_as_percent_of_their_mean_size": 40.2}}}]}